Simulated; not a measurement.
{"formula": "BaCo(SeO4)2", "space_group": "R-3", "property": "band gap and magnetic moments under pressure", "method": {"name": "r²SCAN+U (U = 2.3 eV on Co), from cells of slightly less and more volume with the shape and atoms relaxed, at 0 K", "program": "dft", "known_error": "In our tests of r²SCAN on nine mostly stiff crystals without moments, the gap's dE/d ln V was on average 1.0 eV from the measured one and its dE/dP 7 meV per GPa, though a soft crystal's error per GPa can be many times that, and those tests say nothing of a magnet's slopes."}, "notes": ["The remaining notes are on the crystal's structure and ground state.", "In our tests on oxides, the gap in r²SCAN with a U missed measured ones by 0.5 eV on average, and was about as often too wide as too narrow.", "r²SCAN+U can choose the wrong magnetic order, or give one to a crystal that really has none."], "caution": "Some of these results are doubtful; see the notes after them.", "structure": {"cell": {"a": 5.044, "c": 22.471}, "sites": [["Ba", "3a", 0, 0, 0], ["Co", "3b", 0, 0, 0.5], ["Se", "6c", 0, 0, 0.2415], ["O", "6c", 0, 0, 0.315], ["O", "18f", 0.0143, 0.3562, 0.8881]], "relaxed_in": "r²SCAN+U (U = 2.3 eV on Co)", "starting_structure": "a calculated one from the Alexandria database"}, "values": {"gap_slope_with_pressure_meV_per_GPa": 1.8, "gap_slope_with_log_volume_eV": -0.09, "least_direct_gap_slope_with_log_volume_eV": 0.44, "log_moment_slope_with_log_volume": -0.01, "hydrostatic_bulk_modulus_GPa": 51.9}, "ground_state": {"method": "r²SCAN+U", "program": "dft", "energy_above_hull_meV_per_atom": 23, "band_gap_eV": 3.33, "magnetic_order": "ferromagnetic", "kind_of_order_is_decided_in_this_method": false}, "notes_on_the_results": {"notes": ["With 2% less and more volume (steps of 0.02 in ln V), and the shape and atoms relaxed, in the same magnetic order, the pressure changes by +1.11 and −0.97 GPa, which is a bulk modulus of 51.9 GPa. Each 1% of volume changes a by 0.20% and c by 0.60%.", "The r²SCAN+U gap changes by +1 meV when squeezed and by −3 meV when stretched, so dE/d ln V is −0.09 eV and dE/dP is 1.8 meV per GPa. The two sides differ, so that slope is rough.", "The least direct gap changes by −10 meV when squeezed and by +7 meV when stretched, so its dE/d ln V is 0.44 eV and its dE/dP is −8.4 meV per GPa.", "The integral of the spin density's size, which is 0.25 μB per atom, changes by +0.02% when squeezed and by −0.01% when stretched, so d ln m/d ln V is −0.01. The net moment doesn't change.", "A slope of under 1 eV in the volume is within the method's error, so even its sign is unsure.", "The remaining notes are on the crystal's structure and ground state.", "The magnetic order is undecided, since the lowest states are too close to rank with confidence."]}, "run_times": {"this_property": ["r²SCAN+U relaxation in a fixed cell, 5 runs (12 atoms, 256 k-points, spin-polarised): from 14 s (1 step) to 46 s (5 steps) on 16 vCPUs (AMD EPYC), summing to 2.0 min.", "r²SCAN+U single point with band energies, 3 runs (12 atoms, 256 k-points, bands at 32 k-points, spin-polarised): 13 to 17 s each on 16 vCPUs (AMD EPYC), summing to 43 s.", "Together these used 43 vCPU-minutes."]}}